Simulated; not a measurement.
{"series": "Loss of L from Ru(CO)3L as a neutral molecule, in the gas", "what_changes": "the ligand L", "about": "These values are gathered from the members' own records, and the series may have further members that aren't given here. A pair of members is compared in the methods that have both. The methods disagree on it if two put it in opposite orders, each by more than any stated margin, and it's otherwise too close to tell if one is within that margin. Signs are counted likewise. A percentage is null where the mean size is within the margin. Agreement between methods doesn't show that they're right.", "quantities": [{"quantity": "the reaction's enthalpy at 298 K, in kJ/mol", "methods_and_checks": ["Single points, in Gaussian bases, on PBE0-D3(BJ) structures, with shared vibrational and spin–orbit terms. CCSD(T) is in a triple-zeta basis, with MP2's correction to quadruple zeta. A member may never have been made. The check that follows covers only the members that are marked as within it. On 25 measured binding enthalpies of neutral ligands (mostly CO on transition metals, and amines and ethers on group 13), ωB97M-V is off by a mean of 13 kJ/mol (12%), and misses the marks that were set beforehand."], "members": [{"member": "Ru(cod)(CO)3 (L = cod, 1,5-cyclooctadiene)", "ωB97M-V": 242.8, "PBE0-D3(BJ)": 241.9, "r²SCAN-D4": 243.9, "ωB97M(2)": 276.4, "CCSD(T)": 255.9}, {"member": "Ru(chd)(CO)3 (L = chd, 1,3-cyclohexadiene)", "ωB97M-V": 269.5, "PBE0-D3(BJ)": 269.0, "r²SCAN-D4": 269.3, "ωB97M(2)": 304.5, "CCSD(T)": 283.1}, {"member": "Ru(C4H6)(CO)3 (L = C4H6, butadiene)", "ωB97M-V": 273.9, "PBE0-D3(BJ)": 271.8, "r²SCAN-D4": 270.3, "ωB97M(2)": 303.4, "CCSD(T)": 281.3}, {"member": "Ru(dmbd)(CO)3 (L = dmbd, 2,3-dimethylbutadiene)", "ωB97M-V": 279.2, "PBE0-D3(BJ)": 277.6, "r²SCAN-D4": 276.3, "ωB97M(2)": 311.2, "CCSD(T)": 289.2}, {"member": "Ru(CO)4 (L = CO, carbonyl)", "note": "It's within the check.", "ωB97M-V": 157.5, "PBE0-D3(BJ)": 178.1, "r²SCAN-D4": 184.9, "ωB97M(2)": 171.1, "CCSD(T)": 162.2}, {"member": "Ru(CO)3(tBu-dad) (L = tBu-dad, 1,4-di-tert-butyl-1,4-diazabutadiene)", "note": "ωB97M-V's reaction energy is 38 kJ/mol below CCSD(T)'s 286 (both electronic), so the main value is unsure. The DFT code warned of Ru(CO)3(tBu-dad) in r²SCAN-D4 (changed spin), so that method's value is less sure. ", "ωB97M-V": 237.7, "PBE0-D3(BJ)": 267.0, "r²SCAN-D4": 286.4, "ωB97M(2)": 284.2, "CCSD(T)": 275.5}], "agreement": {"margin": 4.0, "all methods": {"on_each_member's_sign": {"agree": 6, "disagree": 0}, "on_each_pair's_order": {"agree": 10, "disagree": 4, "too_close_to_tell": 1}}, "PBE0-D3(BJ) against ωB97M-V": {"on_each_member's_sign": {"agree": 6, "disagree": 0}, "on_each_pair's_order": {"agree": 12, "disagree": 1, "too_close_to_tell": 2}, "mean_difference": 7.47, "mean_absolute_difference_as_percent_of_the_mean_size": 3.8, "mean_absolute_difference_in_changes_between_members_as_percent_of_their_mean_size": 30.1}, "r²SCAN-D4 against ωB97M-V": {"on_each_member's_sign": {"agree": 6, "disagree": 0}, "on_each_pair's_order": {"agree": 10, "disagree": 4, "too_close_to_tell": 1}, "mean_difference": 11.8, "mean_absolute_difference_as_percent_of_the_mean_size": 5.7, "mean_absolute_difference_in_changes_between_members_as_percent_of_their_mean_size": 47.6}, "ωB97M(2) against ωB97M-V": {"on_each_member's_sign": {"agree": 6, "disagree": 0}, "on_each_pair's_order": {"agree": 13, "disagree": 1, "too_close_to_tell": 1}, "mean_difference": 31.7, "mean_absolute_difference_as_percent_of_the_mean_size": 13.0, "mean_absolute_difference_in_changes_between_members_as_percent_of_their_mean_size": 24.5}, "CCSD(T) against ωB97M-V": {"on_each_member's_sign": {"agree": 6, "disagree": 0}, "on_each_pair's_order": {"agree": 13, "disagree": 1, "too_close_to_tell": 1}, "mean_difference": 14.4, "mean_absolute_difference_as_percent_of_the_mean_size": 5.9, "mean_absolute_difference_in_changes_between_members_as_percent_of_their_mean_size": 25.2}}}]}